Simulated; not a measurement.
{"formula": "BaBi2Ta2O9", "space_group": "Cmc2_1", "property": "relaxed structure and formation energy", "method": {"name": "r²SCAN", "program": "dft", "known_error": "On oxides and halides in our tests, it missed measured formation enthalpies by 0.07 eV per atom and volumes by 1% on average. Its competing phases and elements may have used any of our builds. Put on one zero, their energies agreed within 0.13 meV per atom in nine of ten, but about one magnetic run in fifty ended in another state."}, "notes": ["A learned potential took the relaxation's first steps, and DFT finished it. No distortion of lower symmetry was looked for, except any that an order of spins or orbitals brings, so the crystal may be unstable against one.", "The values with spin–orbit coupling rest on a further run, with no atom moved. All the others leave it out. In our tests on four compounds of Pb, formation energies lay 0.12 eV per atom below measured enthalpies on average without the coupling, and 0.03 below with it.", "The hull is built from a list of measured and predicted phases of these elements, in the same method. Most of those were relaxed by a learned potential and then loosely by DFT, which in a few left the potential's cell as it was.", "In our tests the cohesive energies of 22 transition metals missed by 0.4 eV per atom on average, and a compound carries its elements' errors in proportion.", "Without spin–orbit coupling, which lowers free atoms of Tl, Pb, Bi and Po, the cohesive energy is too high.", "A label such as O1 counts that element's sites, in the structure's order.", "The crystal's structure is within 0.1 Å of space group Fmm2.", "The formation energy is relative to bcc Ba, rhombohedral Bi, bcc Ta and O₂ molecules."], "caution": "Some of these results are doubtful; see the notes after them.", "structure": {"cell": {"a": 25.301, "b": 5.602, "c": 5.637}, "sites": [["Ba", "4a", 0, 0.2499, 0], ["Bi", "8b", 0.201, 0.2517, 0.1176], ["Ta", "8b", 0.0855, 0.2501, 0.506], ["O", "4a", 0, 0.2491, 0.4933], ["O", "8b", 0.0786, 0.4994, 0.2441], ["O", "8b", 0.0791, 0.0008, 0.244], ["O", "8b", 0.1594, 0.2528, 0.4816], ["O", "8b", 0.25, 0.4988, 0.8089]], "relaxed_in": "r²SCAN", "before_relaxation": {"source": "a guess, made by putting other elements into another crystal's structure, and relaxing or resizing it with learned potentials", "space_group": "Cmc2_1", "cell": {"a": 25.319, "b": 5.591, "c": 5.628}, "sites": [["Ba", "4a", 0, 0.2486, 0], ["Bi", "8b", 0.2006, 0.2699, 0.1099], ["Ta", "8b", 0.0858, 0.2516, 0.5045], ["O", "4a", 0, 0.2418, 0.4941], ["O", "8b", 0.0765, 0.4996, 0.2434], ["O", "8b", 0.0813, 0.0014, 0.2433], ["O", "8b", 0.1595, 0.2793, 0.4823], ["O", "8b", 0.2497, 0.4843, 0.8056]]}}, "values": {"formation_energy_eV_per_atom": -2.575, "energy_above_hull_meV_per_atom": 0, "cohesive_energy_eV_per_atom": 6.01, "band_gap_eV": 2.85, "density_g_per_cm3": 8.82, "volume_Å3_per_atom": 14.27, "magnetic_order": "none", "formation_energy_with_spin_orbit_eV_per_atom": -2.507, "band_gap_with_spin_orbit_eV": 2.84, "dimensions_of_bonding": 3, "is_polar": true, "nearest_neighbours_Å": {"Ta–O": 1.87, "Bi–O": 2.16, "Ba–O": 2.78}, "neighbours": {"Ba": "12 O at 2.78 to 2.86 Å [BaO₁₂ cuboctahedron]", "Bi": "5 O at 2.16 to 2.56 Å [2 more O at 3.07 to 3.11 Å]", "Ta": "6 O at 1.87 to 2.17 Å [TaO₆ octahedron, uneven bonds, angles 84 to 98°]", "O1": "2 Ta at 2.17 Å (176° apart) and 4 Ba at 2.78 to 2.86 Å", "O2 and O3": "2 Ta at 1.95 to 2.04 Å (170° apart) and 2 Ba at 2.79 to 2.84 Å", "O4": "1 Ta at 1.87 Å and 1 Bi at 2.31 Å (Ta–O–Bi 121°)", "O5": "4 Bi (2 at 2.16, 1 at 2.55 and 1 at 2.56 Å, the nearest two 120° apart)"}, "shortest_distances_of_other_pairs_Å": {"Ba–Ta": 3.53, "Bi–Ta": 3.65, "Bi–Bi": 3.74, "Ta–Ta": 3.97, "Ba–Ba": 3.97}, "lowest_mixture_of_other_formulas": [{"formula": "Bi3TaO7", "space_group": "P-1", "share_of_atoms": 0.524, "formation_energy_eV_per_atom": -1.916, "structure_is_by_analogy": true}, {"formula": "BaTa2O6", "space_group": "Pbam", "share_of_atoms": 0.286, "formation_energy_eV_per_atom": -3.283, "structure_is_by_analogy": true}, {"formula": "Ba5Ta4O15", "space_group": "P-3m1", "share_of_atoms": 0.191, "formation_energy_eV_per_atom": -3.315, "structure_is_from": "the Materials Project"}], "energy_above_that_mixture_meV_per_atom": -1}, "measured": ["Measured on BaTa2Bi2O9 (I4/mmm): volume 14.09 Å³/atom (diffraction)."], "notes_on_the_results": {"notes": ["Through its 12 O, Ba shares faces with 4 Ba and 8 Ta, and corners with 4 Ba. Through its 5 O, Bi shares edges with 4 Bi, and corners with 4 Bi (Bi–O–Bi 114 to 115°) and 1 Ta. Through its 6 O, Ta shares faces with 4 Ba, and corners with 1 Bi and 5 Ta (Ta–O–Ta 170 to 176°).", "Another structure of this formula, one from the Materials Project in space group I4/mmm, lies 17 meV per atom above the crystal.", "No moments survive from a start with parallel spins.", "Whether the band gap is direct is left open, since the calculated cell is nearly 2 copies of a smaller one, whose bands it folds together.", "Without spin–orbit coupling, a wide gap in r²SCAN of an oxide of Bi is typically within about 10% of the measured edge of absorption."]}, "run_times": {"relaxation_and_ground_state": ["The learned potential PET-MAD, first guess at the structure, which DFT may not use (28 atoms): 12 s on 4 vCPUs (AMD EPYC).", "r²SCAN single point, 2 runs (28 atoms): 19 s (20 k-points) and 49 s (36 k-points, spin-polarised) on 4 vCPUs (AMD EPYC).", "r²SCAN relaxation, 3 runs (28 atoms): from 21 s (100 k-points, 2 steps) to 37 s (36 k-points, 11 steps) on 16 vCPUs (AMD EPYC), summing to 82 s.", "r²SCAN single point with band energies (28 atoms, 36 k-points, bands at 43 k-points): 23 s on 16 vCPUs (AMD EPYC).", "r²SCAN single point with band energies (28 atoms, 36 k-points, bands at 8 k-points): 32 s on 4 vCPUs (AMD EPYC).", "r²SCAN+SOC single point with band energies (28 atoms, 20 k-points, bands at 8 k-points): 32 s on 16 vCPUs (AMD EPYC).", "Together these used 44 vCPU-minutes."]}}